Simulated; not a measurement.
{"formula": "Ag3CrO4Cl", "space_group": "P4/nmm", "property": "elastic stiffness", "method": {"name": "r²SCAN, from the stresses under strains of about 1% with the atoms relaxed, at 0 K", "program": "dft", "known_error": "In our tests of r²SCAN on semiconductors and insulators without moments, the bulk modulus was typically 6% from the measured one (167 crystals), and the shear modulus 4%, mostly too high (57)."}, "notes": ["The constants are the independent ones, in Voigt's notation, with x along a and y in the plane of a and b.", "The first three moduli are a polycrystal's, as Hill's means of Reuss's and Voigt's bounds, and they give the sound speeds and the Debye temperature. The hydrostatic bulk modulus is a single crystal's, in the limit of zero pressure. The minimum conductivity is Cahill's estimate of what vibrations alone would carry in the same solid fully disordered, at high temperature, and isn't the crystal's.", "An elastically stable crystal can still have unstable vibrations.", "The remaining notes are on the crystal's structure and ground state.", "The gap in r²SCAN is typically 20 to 30% too narrow, by our tests."], "values": {"bulk_modulus_GPa": 66.9, "shear_modulus_GPa": 9.0, "young_modulus_GPa": 25.8, "poisson_ratio": 0.44, "elastically_stable": true, "elastic_constants_GPa": {"C11": 88.1, "C12": 57.3, "C13": 57.7, "C33": 81.1, "C44": 6.7, "C66": 6.4}, "density_g_per_cm3": 5.54, "hydrostatic_bulk_modulus_GPa": 66.8, "bulk_modulus_bounds_GPa": [66.8, 67.0], "shear_modulus_bounds_GPa": [8.4, 9.6], "universal_anisotropy_index": 0.73, "bulk_over_shear_modulus": 7.44, "young_moduli_along_x_y_z_GPa": [41.4, 41.4, 35.3], "linear_compressibilities_along_x_y_z_per_TPa": [4.56, 4.56, 5.84], "longitudinal_sound_speed_km_per_s": 3.77, "transverse_sound_speed_km_per_s": 1.27, "mean_sound_speed_km_per_s": 1.45, "debye_temperature_K": 172, "minimum_lattice_thermal_conductivity_W_per_m_K": 0.56}, "structure": {"origin_choice": 2, "cell": {"a": 7.356, "c": 5.266}, "sites": [["Ag", "2c", 0.25, 0.25, 0.383], ["Ag", "4d", 0, 0, 0], ["Cr", "2b", 0.75, 0.25, 0.5], ["Cl", "2c", 0.25, 0.25, 0.8615], ["O", "8i", 0.25, 0.5691, 0.3123]], "relaxed_in": "r²SCAN", "starting_structure": "a measured one from the Crystallography Open Database"}, "ground_state": {"method": "r²SCAN", "program": "dft", "energy_above_hull_meV_per_atom": 4, "magnetic_order": "none"}, "run_times": {"this_property": ["r²SCAN relaxation in a fixed cell for the elastic constants, 5 runs (18 atoms, 72 k-points): from 10 s (3 steps) to 32 s (8 steps) on 16 vCPUs (AMD EPYC), summing to 91 s."]}}